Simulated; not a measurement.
{"formula": "NiGaCrO4", "space_group": "P4_122", "property": "piezoelectric response", "method": {"name": "r²SCAN+U (U = 2.4 eV on Ni and 1 eV on Cr), from the Berry phases and stresses of strained cells, the Born charges and the vibrations at Γ, at 0 K, with those charges from Berry phases, and with the electronic permittivity in HSE06, in its magnetic order and averaged over that order's domains", "program": "dft", "known_error": "In our tests of r²SCAN on three crystals like wurtzite, d₃₃ was 2 to 20% from the measured one, and a soft crystal's coefficients, or those whose electrons' and atoms' parts largely cancel, can be much further off; none of those tests was on a magnet."}, "notes": ["The coefficients are the independent ones of one structural domain, in Voigt's notation, with x along a and y in the plane of a and b. e is for a held strain, and d for a free crystal. Both change sign in the inverted crystal.", "The remaining notes are on the crystal's structure and ground state.", "In our tests on oxides, the gap in r²SCAN with a U missed measured ones by 0.5 eV on average, and was about as often too wide as too narrow.", "r²SCAN+U can choose the wrong magnetic order, or give one to a crystal that really has none."], "caution": "Some of these results are doubtful; see the notes after them.", "values": {"largest_longitudinal_e_C_per_m2": 0.0, "largest_longitudinal_d_pC_per_N": 0.0, "largest_shear_d_pC_per_N": 0.1, "size_of_hydrostatic_d_pC_per_N": 0.0, "largest_longitudinal_g_mV_m_per_N": 0.0, "largest_thickness_coupling_k2_percent": 0.0, "largest_shear_thickness_coupling_k2_percent": 0.0, "largest_clamped_film_e31f_C_per_m2": 0.01, "largest_harvesting_figure_GPa": 0.0, "e_C_per_m2": {"e14": 0.01}, "d_pC_per_N": {"d14": 0.1}, "elastic_constants_GPa": {"C11": 344, "C12": 137, "C13": 165, "C33": 311, "C44": 101, "C66": 75.1}}, "structure": {"cell": {"a": 5.854, "c": 8.258}, "sites": [["Ni", "4a", 0, 0.247, 0], ["Ga", "4c", 0.2503, 0.2503, 0.375], ["Cr", "4b", 0.5, 0.2481, 0], ["O", "8d", 0.0121, 0.2583, 0.7508], ["O", "8d", 0.2579, 0.4904, 0.9912]], "relaxed_in": "r²SCAN+U (U = 2.4 eV on Ni and 1 eV on Cr)", "starting_structure": "a calculated one from the Open Quantum Materials Database"}, "ground_state": {"method": "r²SCAN+U", "program": "dft", "energy_above_hull_meV_per_atom": 0, "magnetic_order": "antiferromagnetic"}, "notes_on_the_results": {"notes": ["Those differ slightly, which adds to the error of any difference between the runs, and can by itself fail a check.", "Perturbation theory here doesn't take r²SCAN with spin, so the electronic permittivity, on which k² and g rest in part, is HSE06's. The field's k-mesh was a little too coarse. So HSE06's response is corrected by half of the change that PBEsol+U shows from that mesh to a converged one, since HSE06's electronic permittivity changed by about that share in our tests. Uncorrected, the mean electronic permittivity is 4.21. In our tests HSE06's electronic permittivity was 5% below the measured one in MnO, and 7 to 25% below PBEsol+U's in four oxides.", "Its symmetry allows a shear response alone, and no longitudinal one. Of e₁₄, 0.00 comes from the electrons with the atoms held, and +0.01 from the atoms' shifts.", "A plate's most nearly longitudinal thickness vibration has a coupling k² of under 0.1%, however the plate is cut. A shear thickness vibration's k² is under 0.1% in any cut.", "In a film that its substrate holds in the plane, the transverse coefficient e₃₁,f, which is the charge on its faces for a stretch in the plane, is up to 0.01 C/m² in size, with the film's normal along (x, y, z) = (0.37, 0.93, 0.07). The harvesting figure e₃₁,f²/ε is under 0.1 GPa.", "The largest shear coefficient of any cut is 0.1 pC/N in size, with the field along any direction normal to c, and the shear in the plane normal to the field. The crystal isn't polar, so an equal pressure on all sides gives no polarisation.", "No total e here reaches 0.1 C/m², and two programs' values can differ by 0.02 C/m², so e and the figures that follow from it are rough.", "For comparison, the crystal was relaxed again and calculated wholly in PBEsol, with a U of 2.8 eV on Cr and 6.2 eV on Ni. Its volume there is 0.1% smaller. Its gap on the k-mesh is then 2.81 eV. That gives a largest longitudinal e of 0.03 C/m² and d of 0.2 pC/N. That relaxation, and any run in PBEsol with phonons or Berry phases, count in this record's times, but not in its values."]}, "run_times": {"this_property": ["r²SCAN+U finite-difference Γ-point phonons with their ground state (56 atoms, 3×3×3 k-mesh, spin-polarised): 18 min on 16 vCPUs (AMD EPYC).", "r²SCAN+U single point with Berry-phase polarisation, 48 runs (56 atoms, 3×3×3 k-mesh, spin-polarised): 18 s to 1.7 min each on 16 vCPUs (AMD EPYC), summing to 60 min.", "HSE06 single point (56 atoms, 4 k-points, spin-polarised): 29 s on 16 vCPUs (AMD EPYC).", "HSE06 DFPT permittivity and Born charges with their ground state (56 atoms, 4 k-points, spin-polarised): 51 min on 32 vCPUs (AMD EPYC).", "PBEsol+U single point, 2 runs (56 atoms, spin-polarised): 33 s (3×3×3 k-mesh) and 3.0 min (96 k-points) on 4 vCPUs (Intel Xeon 6975P-C).", "PBEsol+U single point (56 atoms, 96 k-points, spin-polarised): 59 s on 16 vCPUs (AMD EPYC).", "PBEsol+U single point with band energies, 4 runs (56 atoms, 96 k-points, spin-polarised): from 64 s to 1.7 min (both of those: bands at 32 k-points) on 16 vCPUs (AMD EPYC), summing to 5.4 min.", "PBEsol+U single point with band energies, 2 runs (56 atoms, 96 k-points, spin-polarised): 2.0 min (bands at 10 k-points) and 2.1 min (bands at 18 k-points) on 4 vCPUs (Intel Xeon 6975P-C).", "PBEsol+U DFPT permittivity and Born charges with their ground state (56 atoms, 4 k-points, spin-polarised): 8.8 min on 16 vCPUs (AMD EPYC).", "PBEsol+U DFPT permittivity and Born charges with their ground state (56 atoms, 36 k-points, further k-points of its own for the field's response, spin-polarised): 3.8 min on 16 vCPUs (Intel Xeon).", "PBEsol+U relaxation (56 atoms, 3×3×3 k-mesh, spin-polarised, 4 steps): 86 s on 4 vCPUs (Intel Xeon 6975P-C).", "PBEsol+U DFPT Γ-point phonons, permittivity and Born charges with their ground state (56 atoms, 36 k-points, further k-points of its own for the field's response, spin-polarised): 9.4 min on 16 vCPUs (AMD EPYC).", "PBEsol+U single point with Berry-phase polarisation, 5 runs (56 atoms, 3×3×3 k-mesh, spin-polarised): 21 to 36 s each on 16 vCPUs (AMD EPYC), summing to 2.5 min.", "Together these used 57 vCPU-hours."]}}